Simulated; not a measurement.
{"formula": "Ba2RuO4", "space_group": "I4/mmm", "property": "orbital make-up of the electronic states", "method": {"name": "r²SCAN, with Löwdin's projections of the states", "program": "our DFT code", "known_error": "In our tests on 61 crystals, our DFT code and VASP agreed within 0.05 eV on a centre and 1 point on a share nine times in ten, but another choice of orbitals often changes a share by 10 to 60% of itself, and typically moves a centre by 0.1 eV, or by 0.3 for an early metal's d and 0.7 for a metal's p."}, "notes": ["Our DFT code projects the states on free atoms' orbitals, made orthogonal by Löwdin's method, and our own script averages over energy, so counts and shares are approximate.", "A shell's centre is the mean energy of the middle 80% of its filled states, over all its element's atoms, and its marks are the means around their 10% and 90% points. Its count includes its share of the bonds, so a formally empty shell has one too.", "What a shell has below the lowest energy that is counted, as in the 2s bands of N, O and F, is left out, so its count can be short.", "Energies are from the Fermi level, and states are counted down to −12 eV, or −17 for Ba 5p. A shell may have gaps between its marks, so its centre is a mean and needn't be a level. Weight in a distant band can pull a mark far out, and the centre too.", "Densities of states are of both spins, and are converged to about 5%, except beside narrow peaks and in dips. Those at the Fermi level are averaged over about 0.1 eV, so beside a steep edge they take in its tail.", "The rest of the states lies in shells that aren't named, such as most elements' outer s, or in no orbital, as between the atoms. Most metals' empty p shells aren't projected on, so their neighbours' counts and shares take in part of that weight.", "The empty d shell of Ba is projected on for the shares, and not for the counts.", "The d shell of Ba is wide enough to take in part of the neighbours' states, so its weight at the Fermi level can be too high.", "These states are calculated without spin–orbit coupling, which would split Ba 5p.", "The remaining notes are on the crystal's structure and ground state.", "Without a U, r²SCAN can turn an insulating oxide or halide with moments into a metal.", "r²SCAN can give a metal moments that are too large, or that the real one lacks, and can choose the wrong order."], "caution": "The crystal's structure or ground state is in some doubt; see the notes after the results.", "values": {"filled_shells": {"Ba 5p": {"electrons_per_atom": 5.9, "centre_eV": -12.2, "lower_mark_eV": -12.6, "upper_mark_eV": -10.9}, "Ru 4d": {"electrons_per_atom": 5.9, "centre_eV": -3.81, "lower_mark_eV": -6.7, "upper_mark_eV": -0.5}, "O 2p": {"electrons_per_atom": 5.0, "centre_eV": -3.57, "lower_mark_eV": -6.1, "upper_mark_eV": -1.7}}, "states_at_the_fermi_level_per_eV_per_atom": 0.29, "mean_states_per_eV_per_atom_in_ranges_from_the_fermi_level": {"−1.5 to 0 eV": 0.35, "−0.3 to 0 eV": 0.36, "0 to 0.3 eV": 0.24, "0 to 1.5 eV": 0.25}, "shares_at_the_fermi_level_percent": {"Ru 4d": 64, "O 2p": 29, "Ba 5d": 4, "the rest": 3}, "states_at_the_fermi_level_per_eV_per_atom_of_its_element": {"Ba 5d": 0.044, "Ru 4d": 1.29, "O 2p": 0.14}}, "structure": {"cell": {"a": 4.002, "c": 13.385}, "sites": [["Ba", "4e", 0, 0, 0.3549], ["Ru", "2a", 0, 0, 0], ["O", "4c", 0, 0.5, 0], ["O", "4e", 0, 0, 0.1531]], "relaxed_in": "r²SCAN", "starting_structure": "a calculated one from the Materials Project"}, "ground_state": {"method": "r²SCAN", "program": "our DFT code", "energy_above_hull_meV_per_atom": 0, "magnetic_order": "ferromagnetic", "kind_of_order_is_decided_in_this_method": false}, "notes_on_the_results": {"notes": ["Within 1.5 eV of the Fermi level the density of states, per eV and atom and averaged over about 0.1 eV, is highest (0.53) at −1.25 eV. It stays above half of that from −1.43 to −0.58 eV. Within 1.5 eV of the Fermi level it is lowest (0.092) at +1.35 eV.", "The remaining notes are on the crystal's structure and ground state.", "The magnetic order is undecided, since the lowest states are too close to rank with confidence.", "The ground state leaves out spin–orbit coupling, which is strong on Ru, and can change or remove the moments, and with them the order and any gap."]}, "run_times": {"this_property": ["Our DFT code, r²SCAN single point with density of states, 2 runs (7 atoms, 9×9×9 k-mesh, 17×17×17 k-mesh for the density of states, spin-polarised): 27 to 28 s each on 16 vCPUs (AMD EPYC).", "Of these, the runs added for the analysis of the shells (methods run: r²SCAN) used 7.5 vCPU-minutes.", "Of these, the runs added for the analysis of the Fermi level (methods run: r²SCAN) used 7.2 vCPU-minutes.", "A calculation may also rest on runs that weren't added for it."]}}